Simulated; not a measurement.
{"formula": "SrTa2O6", "space_group": "Pnma", "property": "relaxed structure and ground state", "method": {"name": "r²SCAN+D4", "program": "dft", "in_general": "The crystal is relaxed with density functional theory in a plane-wave PAW code, using r²SCAN+D4, with spin. That is r²SCAN, a meta-GGA functional, with the D4 correction for dispersion forces. DFT starts from a learned potential's guess (PET-MAD or PET-OMat) where that lies near the starting structure, and from the starting structure too where the guess goes far. A few collinear magnetic orders are tried wherever a moment survives, and the relaxation keeps the starting symmetry unless such an order lowers it. All this is at 0 K, for perfectly ordered crystals, without zero-point energy, spin–orbit coupling or a Hubbard U. D4 adds an attraction between pairs of atoms, whose strength goes by their elements, their numbers of neighbours and their estimated charges, and a term for triples. For many elements the pairs' strength can change abruptly with the number of neighbours, which put steps of up to 40 meV per atom in the energies of their measured crystals as we scaled the cells. Such steps turned up with Be, Na, Mg, K, Ca, Cr, Mn, Fe, Co, Ni, Rb, Sr, Tc, Ru, Pd, In, Sn, Cs, Ba, Eu, Re, Os, Tl and Pb, though seldom with some of them. Smaller ones, of up to about 7 meV per atom, also turned up with some of the other elements, most often Mo and W."}, "notes": ["The dispersion term of r²SCAN+D4 can change abruptly with an atom's number of neighbours. As we scaled measured crystals' cells, this put steps of up to 14 meV per atom in the energies of some with Sr. We didn't check this crystal or its elements' references for such a step. One could make its cell and energy wrong."], "values": {"volume_Å3_per_atom": 13.1, "density_g_per_cm3": 7.68, "formation_energy_eV_per_atom": -3.335, "band_gap_eV": 3.85, "least_direct_gap_eV": 3.85, "magnetic_order": "none"}, "structure": {"cell": {"a": 11.021, "b": 7.624, "c": 5.612}, "sites": [["Sr", "4c", 0.0391, 0.25, 0.0379], ["Ta", "8d", 0.1427, 0.5043, 0.5358], ["O", "4c", 0.1464, 0.25, 0.4686], ["O", "4c", 0.3703, 0.25, 0.1397], ["O", "8d", 0.0244, 0.5341, 0.2818], ["O", "8d", 0.2129, 0.0496, 0.8602]], "relaxed_in": "r²SCAN+D4", "starting_structure": "a measured one from the Crystallography Open Database", "before_relaxation": {"space_group": "Pnma", "cell": {"a": 11.013, "b": 7.632, "c": 5.621}, "sites": [["Sr", "4c", 0.0387, 0.25, 0.0377], ["Ta", "8d", 0.1426, 0.5042, 0.5362], ["O", "4c", 0.143, 0.25, 0.469], ["O", "4c", 0.371, 0.25, 0.141], ["O", "8d", 0.025, 0.533, 0.28], ["O", "8d", 0.215, 0.049, 0.859]]}}, "measured": ["Measured at an unlisted temperature: a = 11.013 Å, b = 7.632 Å and c = 5.621 Å (Zhurnal Neorganicheskoi Khimii 38, 1071, 1993; COD 1534928). The relaxed volume is 0.2% smaller. In the measured cell, the relaxed fractional coordinates put every atom within 0.04 Å of its measured place."], "notes_on_the_results": {"notes": ["Relaxed SrTa₂O₆: space group Pnma, 36 atoms in the primitive cell, 13.10 Å³ per atom, 7.68 g/cm³", "Neighbours: Sr has 8 O at 2.53 to 2.69 Å [1 more O at 3.41 Å]. Ta has 6 O at 1.90 to 2.13 Å [TaO₆ octahedron, uneven bonds, angles 78 to 101°]. O1 has 2 Ta at 1.98 Å (158° apart) and 1 Sr at 2.69 Å. O2 has 2 Ta at 1.97 Å (144° apart) and 1 Sr at 2.59 Å. O3 has 2 Ta at 1.94 and 2.13 Å (102° apart) and 2 Sr at 2.53 and 2.57 Å. O4 has 2 Ta at 1.90 and 2.02 Å (139° apart) and 1 Sr at 2.65 Å. The shortest Ta–Ta distance is 3.17 Å, Sr–Ta 3.59 Å and Sr–Sr 3.93 Å.", "Formation energy: −3.335 eV per atom, from fcc Sr (space group Fm-3m, ferromagnetic in r²SCAN+D4, unlike the real metal; the moments lower it by about 8 meV per atom), bcc Ta (space group Im-3m) and O₂ molecules.", "Magnetism: no moments survive from a start with parallel spins.", "Band gap (r²SCAN+D4): 3.85 eV, direct, at Γ."]}, "run_times": {"this_calculation": ["The learned potential PET-MAD, first guess at the structure, which DFT may not use (36 atoms): 10 s on 4 vCPUs (AMD EPYC).", "r²SCAN+D4 single point, 2 runs (36 atoms): 8 s (90 k-points) and 18 s (24 k-points, spin-polarised) on 16 vCPUs.", "r²SCAN+D4 relaxation (36 atoms, 24 k-points, 5 steps): 17 s on 16 vCPUs (AMD EPYC).", "r²SCAN+D4 single point with band energies (36 atoms, 24 k-points, bands at 58 k-points): 17 s on 16 vCPUs (AMD EPYC).", "r²SCAN+D4 single point with band energies (36 atoms, 24 k-points, bands at 4 k-points): 25 s on 4 vCPUs (AMD EPYC).", "Together these used 18 vCPU-minutes."]}}